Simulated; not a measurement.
{"property": "core-level binding energies and their shifts (XPS)", "surface": "bare InP(110)", "species": "AsH3 (arsine), adsorbed whole. Its As is bonded to 1 In of the surface.", "structure_from": "r²SCAN+rVV10 in our DFT code relaxed it, after a search with a learned potential. It's the lowest structure found in which the adsorbate stays whole, and its reactions, which may lead lower, weren't searched for. In that functional it lies at -0.65 eV from the clean slab and the free adsorbate.", "series": ["Core levels after adsorption of the hydrides of Ge, As, Se and Br on bare InP(110), changing the element", "Core levels after adsorption of AsH3 on the bare (110) faces of zinc-blende semiconductors, changing the compound"], "slab": "The slab was cut from the bulk crystal, with 5 atomic layers and a bare, relaxed back. The lowest 2 are held. Here its cell has 30 In, 30 P, As and 3 H in all, on 1.47 nm², which makes 0.68 of the added species per nm².", "definition": "A binding energy is the energy that takes one electron out of that atom's core shell, with the other electrons relaxed and the nuclei held, as in the main line of an X-ray photoelectron spectrum (XPS). It counts from the clean face's vacuum level, with the substrate's own lines held where they are on the clean face, as spectra are aligned in practice. A measured spectrum counts from the sample's Fermi level, and so lies several eV lower, so it's the distances between the lines here, the substrate's included, that compare with one. A shift is this line less the other, so that a positive one is a higher binding energy. Its initial-state part is the change in the depth of the shell's Kohn–Sham level without a hole, and its final-state part is the rest, which is negative where the hole is better screened. Satellites, multiplets and vibrations are left out.", "method": "Plane-wave PAW DFT in VASP 6.6.1, in r²SCAN, HSE06 and PBEsol, all on that one structure, with a cutoff of 450 eV, real-space projectors, Gaussian smearing of 0.05 eV, a shifted 2×2 mesh, and the Coulomb kernel cut off across the vacuum. The PAW files are In_d, P_GW, As_GW and H. Each energy is the difference of two self-consistent total energies, with and without the hole (ΔSCF). The hole is spherical and has no spin, and the rest of the core is frozen. The runs have no spin. The electron leaves the slab. Our own classical correction turns the thin slab, with a hole in every cell, into a thick solid with one hole. It treats the hole as a charge in a layered dielectric (after Komsa and Pasquarello, Phys. Rev. Lett. 110, 095505, 2013), whose permittivity is the slab's own answer to a field in r²SCAN. With a hole the bands' fillings are held, with few or no empty bands, so VASP's warnings of too few bands and of their order are expected. The energy is minimised until a step gains under 3 meV, or for at most 16 steps (twice, if those still gain over 30), in PBEsol from the ground state's orbitals, and then in each other functional from the last one's. That aims at the state which grows out of the ground state, though where the hole pulls an empty level down, electrons can drift into it. HSE06 took one point of that mesh, plus r²SCAN's change from there to the whole mesh. Charges are Bader's, from critic2, and count the hole's own. They're only a rough guide to a shift, since a hole makes its atom's basin swell, and the border between two atoms of one element moves easily. So a species' gain of Bader electrons overstates what the hole draws from the slab, most of all where its atom is bonded to the surface. A bond here is a distance within about 0.4 Å of the sum of two covalent radii.", "scale": "The calculation gives only differences, so each functional is made to match one measured line of each element, which no shift depends on: As 3d5/2 at 41.7 eV from the Fermi level in arsenic (as given by the X-Ray Data Booklet), with HSE06 made to match r²SCAN on AsH3 gas instead; In 3d5/2 at 443.9 eV from the Fermi level in indium (as given by the X-Ray Data Booklet), with HSE06 made to match r²SCAN on InMe3 gas instead; P 2p3/2 at 137.04 eV in PH3 gas (our estimate from the 136.87 eV of Perry et al., 1974, on a later calibration). ", "known_errors": "Our lab check was on bare and ended faces of Si, Ge, diamond and SiC, small organic molecules on Si and Ge, and bare III–V faces. r²SCAN missed 31 measured shifts between two lines of one element in one sample by 0.12 eV on average, or 25% of their mean size (HSE06 by 0.12 eV and PBEsol by 0.14 eV), and by 0.6 at most, and had the right sign in 24 of the 25 of 0.2 eV or more. It missed 6 distances between lines of unlike elements by 0.17 eV on average, or 0.06% (HSE06 by 0.16 eV and PBEsol by 0.24 eV), and by 0.3 at most. In a change of those from one species or surface to another it missed by 0.23 eV, or 25% of the changes' mean size. That met our own marks. It had no case like this one, with such a species on this sort of substrate, so these values' errors may be larger. The scale of As and In is set in a metallic crystal, and carries over to other materials less well. On such scales r²SCAN's binding energies of gases were off from measurements by -0.1 to +0.1 eV for Sn, -1.2 to -0.3 eV for Ti, -1.1 to -0.3 eV for Cr, +0.3 to +0.4 eV for Fe and +0.2 to +0.9 eV for Co (at most 0.3%), and no other element was tested. A distance between such a line and another element's has that error too, and shifts between like compounds should be surer. On the molecules by which we chose the PAW files, r²SCAN's shifts differed on average from those of all-electron PySCF, whose whole core relaxes, by 0.07 eV for As (3%; 3 molecules; 0.03 eV in the final-state part alone), 0.04 eV for In (2%; 3 molecules; 0.08 eV in the final-state part alone) and 0.25 eV for P (7%; 6 molecules; 0.10 eV in the final-state part alone). In tests on a few insulators and semiconductors, a line moved by 0.03 eV on average and 0.16 at most with the holes twice as far apart, at the same coverage (21 holes, in PBEsol); by 0.03 eV on average and 0.10 at most with a thicker slab (9 holes, in PBEsol); by 0.01 eV on average and 0.08 at most with a finer k-mesh (15 holes, in PBEsol); by 0.03 eV on average and 0.13 at most with a cutoff of 600 eV and exact projectors (9 holes, in r²SCAN). Between our thin slabs of one compound, the distance of the substrate's own lines from each other varies by up to about 0.4 eV (0.7 in SrTiO₃). No shift of a surface species from a free molecule was checked against measurements, and such a one also has the error of the face's vacuum level. The lines are for this coverage, and include the field of the species in the other cells. In three PBEsol tests outside metals, a quarter of the coverage moved a line by 0.14 to 0.37 eV, or 14 to 27% of the species' change to the vacuum level. A line also depends on its structure: bonds 0.02 Å shorter moved one molecule's Hf 4f by 0.22 eV.", "substrate": {"about": "Its own lines are of a hole on one atom near the clean slab's middle, which is only 4 Å under its outermost atoms, moved by their initial-state shifts to the mean of that element's atoms there.", "binding_energy_eV": {"In 3d5/2": {"r²SCAN": 449.21, "HSE06": 449.18, "PBEsol": 449.12}, "P 2p3/2": {"r²SCAN": 133.32, "HSE06": 133.34, "PBEsol": 133.51}}, "electronic_permittivity_in_the_slab's_middle_in_r²SCAN": 10.2, "change_of_the_vacuum_level_from_the_clean_face's_in_r²SCAN_eV": -0.44}, "lines": [{"line": "As 3d5/2", "atom": "As1", "which_is": "As in AsH3, bonded to 3 H, and to In of the surface", "atoms_like_it_with_itself": 1, "bond_lengths_ang": {"H": [1.5, 1.5, 1.51], "surface In": [2.87]}, "height_over_the_clean_face's_outermost_heavy_atom_ang": 1.8, "binding_energy_eV": {"r²SCAN": 48.17, "HSE06": 48.19, "PBEsol": 48.01}, "shifts": [{"from": "free AsH3's As bonded to 3 H", "eV": {"r²SCAN": -0.77, "HSE06": -0.76, "PBEsol": -0.89}, "initial-state_part_in_r²SCAN_eV": 1.51, "final-state_part_in_r²SCAN_eV": -2.28}], "in_r²SCAN": {"bader_charge_without_and_with_the_hole_e": [0.68, 0.46], "species'_gain_of_bader_electrons_with_the_hole": 0.31, "correction_for_the_hole's_images_already_included_eV": 2.3}}, {"line": "In 3d5/2", "atom": "In2", "which_is": "surface In bonded to 3 P, and to As of the species", "atoms_like_it_with_itself": 1, "bond_lengths_ang": {"P": [2.53, 2.53, 2.53], "species As": [2.87]}, "height_over_the_clean_face's_outermost_heavy_atom_ang": -0.5, "binding_energy_eV": {"r²SCAN": 449.36, "HSE06": 449.33, "PBEsol": 449.26}, "shifts": [{"from": "the substrate's own line", "eV": {"r²SCAN": 0.15, "HSE06": 0.15, "PBEsol": 0.15}, "initial-state_part_in_r²SCAN_eV": -0.02, "final-state_part_in_r²SCAN_eV": 0.17}], "in_r²SCAN": {"bader_charge_without_and_with_the_hole_e": [0.88, 1.01], "correction_for_the_hole's_images_already_included_eV": 2.01}}], "agreement_of_the_functionals": {"shifts_whose_sign_they_agree_on": 2, "shifts_whose_sign_they_disagree_on": 0, "their_mean_span": "0.07 eV, or 15% of the shifts' mean size"}, "clean_face's_top_atoms'_binding_energies_in_r²SCAN_eV": ["In bonded to 3 P, 0.7 Å deep: 449.51"], "structure": {"about": "In Å, with z along the outward normal. The atoms with lines are numbered, and the rest of the species and the slab's nearest atoms follow.", "cell_ang": [[12.486, 0.0, 0.0], [0.0, 11.772, 0.0], [0.0, 0.0, 22.0]], "atoms": ["As1 0.00 0.00 0.00", "In2 -0.20 1.65 -2.33", "H 1.36 -0.28 0.57", "H -0.59 0.64 1.23", "H -0.60 -1.36 0.17", "P -0.21 -0.11 -4.15", "P 1.88 3.02 -1.83", "P -2.28 3.00 -1.82", "P -2.30 -2.88 -1.84", "P 1.85 -2.87 -1.85"]}, "run_times": ["the ground state of a slab in VASP, in PBEsol and then r²SCAN, with its answer to a field (64 atoms): 809 s on 16 vCPUs (Intel Xeon).", "the ground state of a slab in VASP, in PBEsol and then r²SCAN and then HSE06 (64 atoms): 1,319 s on 16 vCPUs (AMD EPYC).", "a core hole of a slab in VASP, in PBEsol and then r²SCAN, 2 runs (64 atoms): 321 to 410 s each on 16 vCPUs (Intel Xeon).", "a core hole of a slab in VASP, in PBEsol and then r²SCAN and then HSE06, 2 runs (64 atoms): 828 to 1,547 s each on 16 vCPUs (AMD EPYC, Intel Xeon)."]}